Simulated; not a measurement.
{"formula": "LiHfSnS4", "space_group": "Imma", "property": "band gap", "method": {"name": "HSE06, without phonons or spin–orbit coupling, but for the values that name the coupling", "program": "dft", "known_error": "In our tests HSE06 closed several narrow gaps, of up to 0.3 eV, and an optical one of 0.75 eV. A zero can also be false where the real crystal has a lower symmetry."}, "notes": ["The calculation keeps the crystal's symmetry, so it could miss a gap that needs orbitals or charges to order, or atoms to pair."], "values": {"band_gap_eV": 0.0, "band_gap_with_spin_orbit_eV": 0.0}, "structure": {"cell": {"a": 7.448, "b": 7.597, "c": 11.005}, "sites": [["Li", "4e", 0, 0.25, 0.625], ["Hf", "4c", 0.25, 0.25, 0.25], ["Sn", "4a", 0, 0, 0], ["S", "8h", 0, 0.017, 0.2428], ["S", "8i", 0.25, 0.25, 0.4802]], "relaxed_in": "r²SCAN", "starting_structure": "a calculated one from the Alexandria database"}, "ground_state": {"method": "r²SCAN", "program": "dft", "energy_above_hull_meV_per_atom": 37, "band_gap_eV": 0.0, "band_gap_with_spin_orbit_eV": 0.0, "magnetic_order": "none"}, "notes_on_the_results": {"notes": ["When HSE06 is made self-consistent with spin–orbit coupling, there is still no gap."]}, "run_times": {"this_property": ["HSE06 single point with band energies (14 atoms, 48 k-points, bands at 5 k-points): 18 s on 16 vCPUs (AMD EPYC).", "r²SCAN+SOC single point with band energies (14 atoms, 5×5×5 k-mesh, with a search for the band edges over many further k-points): 64 s on 16 vCPUs (Intel Xeon).", "HSE06+SOC single point with band energies (14 atoms, 48 k-points, bands at 2 k-points): 76 s on 32 vCPUs (AMD EPYC).", "Together these used 62 vCPU-minutes."]}}